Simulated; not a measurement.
{"formula": "HfZr3Pb2C2", "space_group": "P3m1", "property": "relaxed structure and formation energy", "method": {"name": "r²SCAN", "program": "dft", "known_error": "On alloys and other crystals with few anions or none in our tests, it missed measured formation enthalpies by 0.05 eV per atom and volumes by 1.5% on average. Its competing phases and elements may have used any of our builds. Put on one zero, their energies agreed within 0.13 meV per atom in nine of ten, but about one magnetic run in fifty ended in another state."}, "notes": ["A learned potential took the relaxation's first steps, and DFT finished it. No distortion of lower symmetry was looked for, except any that an order of spins or orbitals brings, so the crystal may be unstable against one.", "The values with spin–orbit coupling rest on a further run, with no atom moved. All the others leave it out.", "The hull is built from a list of measured and predicted phases of these elements, in the same method. Most of those were relaxed by a learned potential and then loosely by DFT, which in a few left the potential's cell as it was.", "In our tests the cohesive energies of 22 transition metals missed by 0.4 eV per atom on average, and a compound carries its elements' errors in proportion.", "Without spin–orbit coupling, which lowers free atoms of Tl, Pb, Bi and Po, the cohesive energy is too high.", "The states at the Fermi level are averaged over about 0.1 eV.", "A label such as Zr1 counts that element's sites, in the structure's order.", "Our list of phases has no other structure of this formula, so none was compared."], "values": {"formation_energy_eV_per_atom": -0.779, "energy_above_hull_meV_per_atom": 0, "cohesive_energy_eV_per_atom": 6.32, "band_gap_eV": 0.0, "states_at_fermi_level_per_eV_per_atom": 0.4, "unenhanced_sommerfeld_coefficient_mJ_per_K2_per_mol_of_atoms": 0.95, "density_g_per_cm3": 9.99, "volume_Å3_per_atom": 18.5, "magnetic_order": "none", "formation_energy_with_spin_orbit_eV_per_atom": -0.785, "band_gap_with_spin_orbit_eV": 0.0, "states_at_fermi_level_with_spin_orbit_per_eV_per_atom": 0.4, "dimensions_of_bonding": 3, "is_polar": true, "nearest_neighbours_Å": {"Hf–C": 2.28, "Zr–C": 2.31, "Hf–Pb": 3.15, "Zr–Pb": 3.17}, "neighbours": {"Hf": "3 C at 2.28 Å, 3 Zr at 3.11 Å, 3 Pb at 3.15 Å and 6 Hf at 3.40 Å", "Zr1 and Zr2": "3 C at 2.31 Å, 9 Zr at 3.13 to 3.40 Å and 3 Pb at 3.17 to 3.18 Å", "Zr3": "3 C at 2.33 Å, 3 Hf at 3.11 Å, 3 Pb at 3.17 Å and 6 Zr at 3.40 Å", "Pb1": "6 Zr (3 at 3.17 and 3 at 3.18 Å) and 6 Pb at 3.40 Å [anticuboctahedron]", "Pb2": "3 Hf at 3.15 Å, 3 Zr at 3.17 Å and 6 Pb at 3.40 Å [anticuboctahedron]", "C1": "6 Zr at 2.31 Å [CZr₆ octahedron, angles 85 to 95°]", "C2": "3 Hf at 2.28 Å and 3 Zr at 2.33 Å [CHf₃Zr₃ octahedron, angles 85 to 97°]"}, "lowest_mixture_of_other_formulas": [{"formula": "Zr2PbC", "space_group": "P6_3/mmc", "share_of_atoms": 0.5, "formation_energy_eV_per_atom": -0.795, "structure_is_from": "the Materials Project"}, {"formula": "HfZrPbC", "space_group": "P-6m2", "share_of_atoms": 0.5, "formation_energy_eV_per_atom": -0.763, "structure_is_from": "OQMD"}], "energy_above_that_mixture_meV_per_atom": 0}, "structure": {"cell": {"a": 3.397, "c": 14.808}, "sites": [["Hf", "1a", 0, 0, 0], ["Zr", "1a", 0, 0, 0.3348], ["Zr", "1b", "1/3", "2/3", 0.5], ["Zr", "1b", "1/3", "2/3", 0.837], ["Pb", "1a", 0, 0, 0.6687], ["Pb", "1b", "1/3", "2/3", 0.1664], ["C", "1c", "2/3", "1/3", 0.4172], ["C", "1c", "2/3", "1/3", 0.922]], "relaxed_in": "r²SCAN", "before_relaxation": {"source": "a calculated one from the Open Quantum Materials Database", "space_group": "P3m1", "cell": {"a": 3.402, "c": 14.899}, "sites": [["Hf", "1a", 0, 0, 0], ["Zr", "1a", 0, 0, 0.3364], ["Zr", "1b", "1/3", "2/3", 0.5017], ["Zr", "1b", "1/3", "2/3", 0.8375], ["Pb", "1a", 0, 0, 0.6696], ["Pb", "1b", "1/3", "2/3", 0.1677], ["C", "1c", "2/3", "1/3", 0.419], ["C", "1c", "2/3", "1/3", 0.9224]]}}, "notes_on_the_results": {"notes": ["Through its 3 C, Hf shares edges with 3 Zr, and corners with 6 Hf (Hf–C–Hf 97°) and 3 Zr. Through their 3 C, Zr1 and Zr2 each share edges with 3 Zr, and corners with 9 Zr (Zr–C–Zr 95 to 180°). Through its 3 C, Zr3 shares edges with 3 Hf, and corners with 3 Hf and 6 Zr (Zr–C–Zr 94°). That count leaves out Pb.", "The formation energy is relative to hcp Hf, ω-Zr (lower in r²SCAN than its usual form), fcc Pb and graphite.", "No lower state came from starting with parallel spins."]}, "run_times": {"relaxation_and_ground_state": ["The learned potential PET-MAD, first guess at the structure, which DFT may not use (8 atoms): 14 s on 4 vCPUs (AMD EPYC).", "r²SCAN single point, 5 runs (8 atoms): from 8 s (300 k-points, light settings) to 40 s (900 k-points) on 4 vCPUs (Intel Xeon), summing to 1.7 min.", "r²SCAN relaxation (8 atoms, 288 k-points, 5 steps): 24 s on 4 vCPUs (Intel Xeon).", "r²SCAN relaxation (8 atoms, 900 k-points, 5 steps): 36 s on 16 vCPUs (Intel Xeon).", "r²SCAN single point with band energies (8 atoms, 432 k-points, bands at 211 k-points): 25 s on 16 vCPUs (Intel Xeon).", "r²SCAN single point with density of states (8 atoms, 162 k-points, 1,296-point k-mesh for the density of states): 25 s on 4 vCPUs (Intel Xeon).", "r²SCAN+SOC single point with density of states (8 atoms, 162 k-points, 1,296-point k-mesh for the density of states): 17 s on 16 vCPUs (Intel Xeon).", "Together these used 32 vCPU-minutes."]}}